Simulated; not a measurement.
{"material": "amorphous Hf₈₆Ta₁₄ oxide", "family": "amorphous high-κ oxides", "design": {"base": "Hf", "second": "Ta", "second_percent": 14, "third": null, "third_percent": 0, "fourth": null, "fourth_percent": 0, "nitrogen": 0}, "nominal_atomic_percent": {"Hf": 28.01, "O": 67.43, "Ta": 4.56}, "method": "One cell of this glass, which learned potentials quenched from the melt and DFT then relaxed. One cell's values scatter about the glass's. Springs kept the hot anions from pairing. So fast a quench leaves more disorder than a real glass has, and the composition may really crystallise or unmix. VASP then calculated the cells in r²SCAN+rVV10 at one k-point, without spin. A cell counts as relaxed if no force is over 0.15 eV/Å. A learned potential proposes how the ions follow a strain or a field, and directions in which it slides are pinned. That can leave one cell's modulus a fifth too high. The moduli are Voigt's averages, an upper bound. Neighbours are counted within 1.32 times the cation's usual distance to its three nearest anions, and their means are over the cations. The mean bond length averages each kind of bond's median. The formation energy is from the elements' crystals and molecules, whose runs had their own cutoff and k-meshes, with no correction. The electrons' responses are plain r²SCAN's. The spectrum is of independent electrons on a finer mesh, with the empty bands raised by HSE06's shift. Tauc's line is fitted where α is 30,000 to 200,000 per cm, and no gap is given where it ends well below the cells' lowest transitions. The index is at 633 nm, from ε∞ in a finite field, with that spectrum's dispersion.", "check_against_measurements": {"summary": "Against measurements on dense films and bulk glasses of oxides and oxynitrides, this method's mean error, and its root-mean-square error in a change, were: density 1% low and 5% (45 cases); Young's modulus 18% low and 21% (29 cases); index 1% high and 3% (34 cases); dielectric constant κ 3% low and 37% (76 cases); Tauc gap 13% low and 23% (31 cases, and 1 with no value). Over amorphous materials of all sorts, they were 1% high and 2% for 50 bond lengths, and 1% high and 13% for 53 coordination numbers. No formation energy or thermal conductivity was compared.", "properties": {"density": {"bar": "met", "least_change_taken_as_resolved": "12%"}, "Young's modulus": {"bar": "missed, with an error in a change of 21% (23% among films), against a bar of 11% and 64% for predicting no change", "least_change_taken_as_resolved": "26%"}, "refractive index": {"bar": "missed, with an error in a change of 4.1% among films, against a bar of 3.5% and 19% for predicting no change", "least_change_taken_as_resolved": "7%"}, "dielectric constant κ": {"bar": "missed, with an error in a change of 37% (45% among films), against a bar of 15% and 90% for predicting no change", "least_change_taken_as_resolved": "57%"}, "Tauc gap": {"bar": "missed, with an error in a change of 23%, against a bar of 9% and 39% for predicting no change", "least_change_taken_as_resolved": "26%"}, "mean bond length": {"bar": "missed, with an error in a change of 2.7% among films, against a bar of 2% and 22% for predicting no change", "least_change_taken_as_resolved": "4%"}, "mean coordination number": {"bar": "missed, with an error in a change of 13% (15% among films), against a bar of 10% and 69% for predicting no change", "least_change_taken_as_resolved": "17%"}}}, "atoms_in_the_cell": {"Hf": 28, "O": 66, "Ta": 4}, "density_g_per_cm3": 9.578, "youngs_modulus_gpa": 131.12, "mean_coordination": 6.5, "mean_bond_length_angstrom": 2.097, "formation_energy_ev_per_atom": -3.646, "static_dielectric_constant": 22.758, "refractive_index": 2.132, "tauc_gap_ev": 5.123, "bulk_modulus_gpa": 74.725, "shear_modulus_gpa": 54.292, "electronic_dielectric_constant": 4.405, "hse06_gap_between_levels_at_gamma_ev": 5.225, "failures": [], "structure_from_the_learned_potential": {"cubic_cell_side_angstrom": 10.539, "positions_angstrom": {"Hf": [[7.984, 8.409, 0.07], [8.649, 1.429, 5.976], [10.095, 5.48, 0.709], [8.724, 9.78, 3.244], [5.117, 8.213, 2.272], [1.16, 8.696, 2.039], [6.309, 5.818, 8.303], [6.125, 0.442, 7.874], [4.381, 10.393, 4.81], [8.291, 2.811, 2.89], [4.411, 3.379, 6.309], [6.311, 5.38, 1.509], [4.566, 8.225, 9.564], [1.101, 4.074, 3.249], [8.314, 4.916, 6.022], [2.569, 1.143, 1.432], [2.792, 0.435, 7.836], [0.47, 7.756, 9.176], [4.667, 3.462, 10.032], [5.464, 6.119, 5.054], [1.059, 10.331, 4.679], [2.812, 5.922, 8.103], [0.207, 0.43, 9.746], [8.721, 6.632, 3.335], [4.657, 2.917, 3.076], [2.932, 6.016, 1.272], [1.402, 3.513, 9.808], [8.265, 3.04, 8.971]], "O": [[5.548, 9.694, 3.436], [6.607, 7.543, 9.384], [7.751, 1.803, 1.2], [6.452, 3.606, 2.565], [5.22, 9.418, 0.666], [7.862, 10.15, 6.788], [4.042, 7.77, 4.934], [4.747, 6.736, 0.535], [2.685, 0.05, 3.338], [2.615, 2.709, 2.791], [4.397, 4.31, 1.398], [1.255, 1.77, 8.346], [8.344, 3.247, 4.925], [2.449, 5.728, 3.431], [4.428, 1.724, 7.53], [2.592, 2.509, 5.803], [4.694, 4.279, 4.463], [10.411, 5.669, 2.848], [0.12, 10.406, 2.86], [7.118, 7.32, 1.686], [7.792, 8.315, 4.262], [3.494, 5.449, 6.095], [1.37, 8.281, 4.163], [7.197, 2.102, 7.256], [1.273, 9.726, 8.519], [2.65, 7.592, 9.399], [0.788, 5.752, 9.171], [0.185, 1.389, 5.668], [0.868, 1.842, 0.504], [5.199, 6.333, 3.043], [7.653, 9.897, 1.521], [1.675, 7.088, 6.78], [4.671, 4.333, 8.215], [4.962, 1.77, 4.749], [8.126, 4.942, 8.058], [6.488, 4.632, 10.102], [3.124, 2.21, 10.2], [1.054, 7.064, 0.832], [8.347, 5.006, 1.773], [9.139, 1.286, 9.032], [9.364, 6.573, 5.36], [9.754, 9.566, 5.193], [5.344, 9.926, 6.417], [6.21, 4.703, 6.404], [3.108, 7.953, 2.079], [4.279, 10.086, 8.839], [1.929, 4.043, 7.819], [8.117, 1.023, 4.004], [9.559, 3.145, 7.159], [1.388, 4.484, 1.161], [4.616, 6.952, 7.951], [7.027, 10.125, 9.577], [4.796, 1.412, 1.514], [7.279, 5.573, 4.272], [3.058, 4.895, 9.959], [9.633, 8.158, 2.28], [9.184, 6.861, 10.167], [9.878, 9.234, 10.273], [6.168, 1.97, 9.669], [9.591, 8.01, 7.693], [0.624, 4.359, 5.241], [7.018, 7.075, 6.571], [10.212, 2.862, 2.769], [9.82, 3.786, 10.077], [2.603, 10.213, 6.015], [1.818, 10.0, 0.659]], "Ta": [[2.402, 6.889, 5.039], [8.507, 8.331, 6.247], [0.935, 3.056, 6.534], [6.405, 0.622, 0.604]]}}, "structure_relaxed_by_dft": {"cubic_cell_side_angstrom": 10.552, "positions_angstrom": {"Hf": [[8.04, 8.389, 0.076], [8.635, 1.363, 5.987], [10.112, 5.477, 0.7], [8.689, 9.793, 3.24], [5.039, 8.161, 2.374], [1.148, 8.717, 2.109], [6.369, 5.732, 8.245], [6.136, 0.409, 7.89], [4.385, 10.468, 4.768], [8.238, 2.82, 2.946], [4.447, 3.439, 6.25], [6.336, 5.394, 1.416], [4.775, 8.223, 9.605], [1.09, 4.131, 3.334], [8.603, 4.851, 5.988], [2.569, 1.155, 1.442], [2.826, 0.404, 7.9], [0.466, 7.749, 9.143], [4.7, 3.374, 10.007], [5.606, 6.131, 5.055], [1.03, 10.366, 4.694], [2.903, 5.888, 8.118], [0.218, 0.413, 9.775], [8.724, 6.65, 3.297], [4.612, 3.043, 3.02], [2.797, 6.193, 0.816], [1.408, 3.497, 9.811], [8.295, 3.042, 8.963]], "O": [[5.554, 9.765, 3.38], [6.698, 7.402, 9.446], [7.626, 1.801, 1.281], [6.455, 3.692, 2.59], [5.154, 9.407, 0.76], [7.835, 10.133, 6.843], [4.157, 7.826, 4.816], [4.81, 6.759, 0.584], [2.664, 0.044, 3.327], [2.575, 2.767, 2.712], [4.456, 4.313, 1.296], [1.228, 1.747, 8.299], [8.266, 3.148, 4.987], [2.306, 5.724, 3.854], [4.328, 1.746, 7.454], [2.481, 2.924, 5.509], [4.69, 4.37, 4.436], [10.45, 5.725, 2.825], [0.088, 10.434, 2.89], [7.17, 7.333, 1.678], [7.761, 8.313, 4.254], [3.603, 5.564, 6.17], [1.377, 8.352, 4.262], [7.193, 2.067, 7.309], [1.339, 9.674, 8.597], [2.819, 7.451, 9.644], [0.904, 5.746, 9.289], [0.168, 1.404, 5.66], [0.871, 1.859, 0.495], [5.407, 6.313, 3.065], [7.689, 9.902, 1.482], [1.737, 7.16, 6.977], [4.714, 4.294, 8.195], [4.89, 1.85, 4.7], [8.231, 4.963, 7.984], [6.588, 4.479, 10.023], [3.125, 2.126, 10.141], [0.955, 7.185, 0.791], [8.363, 5.053, 1.74], [9.106, 1.266, 9.185], [9.429, 6.693, 5.346], [9.699, 9.654, 5.218], [5.326, 9.997, 6.381], [6.245, 4.671, 6.388], [3.042, 7.833, 2.131], [4.314, 10.033, 8.828], [1.89, 4.058, 7.802], [8.08, 1.0, 4.001], [9.535, 3.036, 7.221], [1.436, 4.57, 1.169], [4.689, 6.932, 8.021], [6.921, 9.985, 9.597], [4.764, 1.435, 1.537], [7.449, 5.504, 4.353], [3.116, 4.769, 9.885], [9.641, 8.201, 2.279], [9.239, 6.841, 10.132], [9.883, 9.232, 10.228], [6.09, 1.815, 9.673], [9.589, 8.012, 7.706], [0.163, 4.33, 5.319], [7.001, 7.108, 6.567], [10.166, 2.978, 2.791], [9.866, 3.8, 10.058], [2.6, 10.364, 6.016], [1.76, 10.02, 0.712]], "Ta": [[2.477, 7.009, 5.171], [8.511, 8.312, 6.231], [0.902, 3.042, 6.53], [6.349, 0.559, 0.647]]}}, "run_times": ["melt and quench on the learned potential PET-MAD-S 1.6 (with VASP's single points, to correct its pressure), 5 runs (98 atoms): 3,164 to 7,635 s each on 4 vCPUs (AMD EPYC, Intel Xeon).", "r²SCAN+rVV10 relaxation in VASP, 6 runs (98 to 102 atoms): 410 to 1,609 s each on 16 vCPUs (AMD EPYC, Intel Xeon).", "r²SCAN response to a field in VASP, 4 runs (98 to 102 atoms): 1,669 to 2,129 s each on 16 vCPUs (AMD EPYC).", "r²SCAN+rVV10 force constants in VASP, 4 runs (98 to 102 atoms): 548 to 684 s each on 16 vCPUs (AMD EPYC, Intel Xeon).", "r²SCAN+rVV10 elastic constants in VASP, 6 runs (98 to 102 atoms): 1,200 to 2,119 s each on 16 vCPUs (AMD EPYC, Intel Xeon).", "HSE06 levels in VASP, 4 runs (98 to 102 atoms): 203 to 363 s each on 16 vCPUs (AMD EPYC, Intel Xeon).", "r²SCAN optical spectrum in VASP, 4 runs (98 to 102 atoms): 509 to 821 s each on 16 vCPUs (AMD EPYC, Intel Xeon).", "melt and quench on the learned potential PET-MAD-S 1.6 (102 atoms): 5,994 s on 4 vCPUs (AMD EPYC)."]}